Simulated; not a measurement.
{"formula": "RuInSn2", "space_group": "Cmcm", "property": "relaxed structure and formation energy", "method": {"name": "r²SCAN", "program": "dft", "known_error": "On alloys and other crystals with few anions or none in our tests, it missed measured formation enthalpies by 0.05 eV per atom and volumes by 1.5% on average. Its competing phases and elements may have used any of our builds. Put on one zero, their energies agreed within 0.13 meV per atom in nine of ten, but about one magnetic run in fifty ended in another state."}, "notes": ["A learned potential took the relaxation's first steps, and DFT finished it. No distortion of lower symmetry was looked for, except any that an order of spins or orbitals brings, so the crystal may be unstable against one.", "The values with spin–orbit coupling rest on a further run, with no atom moved. All the others leave it out.", "The hull is built from a list of measured and predicted phases of these elements, in the same method. Most of those were relaxed by a learned potential and then loosely by DFT, which in a few left the potential's cell as it was.", "In our tests the cohesive energies of 22 transition metals missed by 0.4 eV per atom on average, and a compound carries its elements' errors in proportion.", "The states at the Fermi level are averaged over about 0.1 eV.", "The formation energy is relative to hcp Ru, tetragonal In and grey Sn.", "Our list of phases has no other structure of this formula, so none was compared.", "r²SCAN puts grey tin, the reference for Sn, about 0.1 eV per atom too far below white tin, the metal (against the real difference in Mehl et al., arXiv:2010.07168). So a metal's formation energy can be about 0.1 eV too high for each Sn atom, as our fit to measured intermetallics also finds, with a wide scatter. That changes its energy above the hull only where elemental Sn is a competing phase."], "structure": {"cell": {"a": 4.039, "b": 9.761, "c": 8.522}, "sites": [["Ru", "4c", 0, 0.2194, 0.25], ["In", "4c", 0, 0.934, 0.25], ["Sn", "8f", 0, 0.3566, 0.5473]], "relaxed_in": "r²SCAN", "before_relaxation": {"source": "a calculated one from the Alexandria database", "space_group": "Cmcm", "cell": {"a": 4.031, "b": 9.897, "c": 8.604}, "sites": [["Ru", "4c", 0, 0.2198, 0.25], ["In", "4c", 0, 0.9336, 0.25], ["Sn", "8f", 0, 0.358, 0.5473]]}}, "values": {"formation_energy_eV_per_atom": -0.099, "energy_above_hull_meV_per_atom": 74, "cohesive_energy_eV_per_atom": 3.9, "band_gap_eV": 0.0, "states_at_fermi_level_per_eV_per_atom": 0.44, "unenhanced_sommerfeld_coefficient_mJ_per_K2_per_mol_of_atoms": 1.03, "density_g_per_cm3": 8.96, "volume_Å3_per_atom": 21.0, "magnetic_order": "none", "formation_energy_with_spin_orbit_eV_per_atom": -0.098, "band_gap_with_spin_orbit_eV": 0.0, "states_at_fermi_level_with_spin_orbit_per_eV_per_atom": 0.44, "dimensions_of_bonding": 3, "is_polar": false, "nearest_neighbours_Å": {"Ru–Sn": 2.76, "Ru–In": 2.79}, "neighbours": {"Ru": "6 Sn (4 at 2.76 and 2 at 2.87 Å) and 3 In (1 at 2.79 and 2 at 2.91 Å)", "In": "3 Ru (1 at 2.79 and 2 at 2.91 Å) and 10 Sn (2 at 3.32, 4 at 3.33 and 4 at 3.35 Å)", "Sn": "3 Ru (2 at 2.76 and 1 at 2.87 Å), 3 Sn (1 at 2.91 and 2 at 3.01 Å) and 5 In (1 at 3.32, 2 at 3.33 and 2 at 3.35 Å)"}, "lowest_mixture_of_other_formulas": [{"formula": "Ru3Sn7", "space_group": "Im-3m", "share_of_atoms": 0.556, "formation_energy_eV_per_atom": -0.166, "structure_is_from": "the Materials Project"}, {"formula": "RuIn3", "space_group": "P4_2/mnm", "share_of_atoms": 0.333, "formation_energy_eV_per_atom": -0.243, "structure_is_from": "the Materials Project"}, {"formula": "Sn", "share_of_atoms": 0.111}], "energy_above_that_mixture_meV_per_atom": 74}, "notes_on_the_results": {"notes": ["No lower state came from starting with parallel or opposed spins."]}, "run_times": {"relaxation_and_ground_state": ["The learned potential PET-MAD, first guess at the structure, which DFT may not use (8 atoms): 12 s on 4 vCPUs (AMD EPYC).", "r²SCAN single point, 6 runs (8 atoms): from 6 s (192 k-points, light settings) to 25 s (576 k-points) on 4 vCPUs (AMD EPYC), summing to 81 s.", "r²SCAN single point, 4 runs (16 atoms, 96 k-points, spin-polarised, light settings): 6 to 13 s each on 16 vCPUs (AMD EPYC), summing to 41 s.", "r²SCAN relaxation (8 atoms, 240 k-points, 7 steps): 11 s on 16 vCPUs (AMD EPYC).", "r²SCAN single point with band energies (8 atoms, 320 k-points, bands at 242 k-points): 11 s on 16 vCPUs (AMD EPYC).", "r²SCAN single point with density of states (8 atoms, 108 k-points, 864-point k-mesh for the density of states): 12 s on 4 vCPUs (AMD EPYC).", "r²SCAN+SOC single point with density of states (8 atoms, 108 k-points, 864-point k-mesh for the density of states): 23 s on 16 vCPUs (AMD EPYC).", "Together these used 30 vCPU-minutes."]}}